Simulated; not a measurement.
{"material": "ZnO with Mg on 75% of the cation sites, stress-free", "wanted": "its permittivity, stiffness and piezoelectric constants", "series": ["ZnO with n Mg on cation sites, in a cell of 48 formula units, stress-free: the number n changes"], "method": "Plane-wave PAW DFT in our DFT code, at 0 K, in a neutral periodic cell of 48 formula units, Mg36Zn12O48, with a smooth cutoff centred at 570 eV (510 in HSE06). Structures were searched with the learned potential PET-MAD, and relaxed on the forces of r²SCAN+rVV10. The cations are in one fixed quasi-random arrangement. The cell's a and c are relaxed, and it keeps its hexagonal shape. Values in r²SCAN, PBEsol, LDA and HSE06 are each relaxed again in that functional, on its own lattice. Gaps are between the last filled and the first empty level on four k-points that include Γ, after a search for lower electronic states. Optical permittivities and Born charges are by perturbation theory, on k-points that our DFT code refines. The ions' harmonic response, the stiffness and the Berry phases are by finite differences on a shifted 2×2×2 k-mesh, and in HSE06 on those four points.", "definitions": "Permittivities are relative and at fixed strain, stiffnesses are at fixed field, and piezoelectric constants are the proper ones. All are those of one domain, with no part from moving walls, hopping defects or a change of phase. Axis 3 is c, from a cation to the anion that it bonds along c, and the tensors are averaged about it. d33f = e33/C33 and e31f = e31 − e33·C13/C33 are a clamped film's, kt² = e33²/(e33² + ε₀·ε33·C33), and the sound speed is the longitudinal one at open circuit. The effective polar frequency is that at which one vibration with all the Born charges' strength would give the ions' part of the permittivity. The shifts are means along axis 3, for a field or a strain along it, and linearity is tested only there. Coordinations are Hoppe's effective ones.", "known_errors": ["Mean errors of r²SCAN+rVV10 against measurements at room temperature, with marks that were set beforehand: undoped wurtzites' stiffness, 5% on 15 values (mark 10%); undoped wurtzites' piezoelectric constants, 17% on 6 values (mark 20%); undoped wurtzites' static permittivity, 8% on 5 values (mark 15%); d33 in wurtzite alloys other than AlScN, 57% on 4 values (mark 30%), which misses; their gain in d33, 37% on 6 changes with doping (mark 50%); wurtzites' optical permittivity, 12% on 11 values (mark 10%) and 37% on 5 changes with doping (mark 50%), which misses.", "For ZnO and its alloys alone, the sizes were off by these amounts: static permittivity +12 to +18% (2 values); constants e +9 to +43% (3 values); constants d +71 to +122% (2 values); stiffness −19 to +14% (5 values); optical permittivity +13 to +20% (7 values).", "Most alloys' measured values are films' or resonators', and laboratories differ by up to about half, so that error may not all be the method's. Strained films, GaN's piezoelectric constants and hosts other than AlN, GaN and ZnO weren't checked against measurements.", "Against denser k-meshes, in three alloys, the semilocal permittivities, stiffnesses and e33 moved by 0.2% at most, and the shears' e by under 2%.", "In 8 polar cells VASP, along our DFT code's patterns of shifts, differed on average by 12.6% in the ions' part of ε33, 1.2% in e33 and 0.3% in C33.", "In 12 nitride alloys, the standard deviation between two or three quasi-random arrangements was 0 to 8% in e33, 1 to 12% in d33f and 0 to 5% in ε33."], "phases": {"wurtzite": {"static_permittivity_33": {"r²SCAN+rVV10": 7.21, "r²SCAN": 7.23, "PBEsol": 7.77, "LDA": 7.42, "HSE06": 7.14}, "static_permittivity_11": {"r²SCAN+rVV10": 5.92, "r²SCAN": 5.98, "PBEsol": 6.39, "LDA": 6.11, "HSE06": 5.91}, "optical_permittivity_33": {"r²SCAN+rVV10": 3.16, "r²SCAN": 3.14, "PBEsol": 3.45, "LDA": 3.39, "HSE06": 3.0}, "optical_permittivity_11": {"r²SCAN+rVV10": 3.08, "r²SCAN": 3.06, "PBEsol": 3.35, "LDA": 3.3, "HSE06": 2.93}, "e33_C_per_m2": {"r²SCAN+rVV10": 1.74, "r²SCAN": 1.66, "PBEsol": 1.7, "LDA": 1.79, "HSE06": 1.6}, "e31_C_per_m2": {"r²SCAN+rVV10": -0.69, "r²SCAN": -0.66, "PBEsol": -0.67, "LDA": -0.71, "HSE06": -0.63}, "e15_C_per_m2": {"r²SCAN+rVV10": -0.42, "r²SCAN": -0.41, "PBEsol": -0.42, "LDA": -0.44, "HSE06": -0.4}, "d33_pm_per_V": {"r²SCAN+rVV10": 25.4, "r²SCAN": 22.0, "PBEsol": 25.6, "LDA": 27.5, "HSE06": 19.5}, "d31_pm_per_V": {"r²SCAN+rVV10": -10.4, "r²SCAN": -9.1, "PBEsol": -10.6, "LDA": -11.3, "HSE06": -8.0}, "d15_pm_per_V": {"r²SCAN+rVV10": -7.8, "r²SCAN": -7.6, "PBEsol": -8.4, "LDA": -8.5, "HSE06": -7.2}, "d33f_pm_per_V": {"r²SCAN+rVV10": 11.36, "r²SCAN": 10.55, "PBEsol": 11.61, "LDA": 11.64, "HSE06": 9.88}, "e31f_C_per_m2": {"r²SCAN+rVV10": -1.86, "r²SCAN": -1.71, "PBEsol": -1.8, "LDA": -1.96, "HSE06": -1.59}, "thickness_coupling_kt2_percent": {"r²SCAN+rVV10": 23.7, "r²SCAN": 21.5, "PBEsol": 22.3, "LDA": 24.1, "HSE06": 20.0}, "C33_GPa": {"r²SCAN+rVV10": 154, "r²SCAN": 158, "PBEsol": 146, "LDA": 154, "HSE06": 162}, "C11_GPa": {"r²SCAN+rVV10": 205, "r²SCAN": 204, "PBEsol": 192, "LDA": 207, "HSE06": 206}, "C12_GPa": {"r²SCAN+rVV10": 113, "r²SCAN": 109, "PBEsol": 106, "LDA": 117, "HSE06": 107}, "C13_GPa": {"r²SCAN+rVV10": 103, "r²SCAN": 99, "PBEsol": 97, "LDA": 107, "HSE06": 97}, "C44_GPa": {"r²SCAN+rVV10": 54, "r²SCAN": 54, "PBEsol": 50, "LDA": 52, "HSE06": 56}, "sound_speed_along_c_km_per_s": {"r²SCAN+rVV10": 7.49, "r²SCAN": 7.52, "PBEsol": 7.28, "LDA": 7.42, "HSE06": 7.55}, "gap_eV": {"r²SCAN+rVV10": 3.17, "r²SCAN": 3.21, "PBEsol": 2.51, "LDA": 2.66, "HSE06": 4.31}, "lattice_constants_A": {"r²SCAN+rVV10": [3.263, 5.083], "r²SCAN": [3.268, 5.105], "PBEsol": [3.274, 5.106], "LDA": [3.236, 5.041], "HSE06": [3.269, 5.113]}, "what_explains_them_in_r²SCAN+rVV10": {"c_over_a": 1.558, "mean_u": 0.3897, "least_and_most_buckling_of_a_column_A": [0.55, 0.57], "volume_per_cation_site_A3": 23.43, "density_g_per_cm3": 3.584, "by_element": {"Mg": {"coordination": 4.0, "bond_A": 1.966, "bader_charge_e": 1.73, "born_charge_11_33_e": [1.83, 1.92], "shift_against_O_pm_per_MV_per_cm": 0.26, "shift_against_O_pm_per_percent_of_strain": 1.55}, "Zn": {"coordination": 4.0, "bond_A": 1.978, "bader_charge_e": 1.26, "born_charge_11_33_e": [1.93, 1.98], "shift_against_O_pm_per_MV_per_cm": 0.28, "shift_against_O_pm_per_percent_of_strain": 1.26}, "O": {"coordination": 4.0, "bond_A": 1.969, "bader_charge_e": -1.61, "born_charge_11_33_e": [-1.86, -1.94]}}, "effective_polar_frequency_11_33_per_cm": [498, 435], "ions'_part_of_the_permittivity_33": {"linear": 4.05, "between fields of ±1 MV/cm": 4.06}, "with_the_ions_clamped": {"e33_C_per_m2": -0.23, "C33_GPa": 265}, "ions'_part_of_e33_C_per_m2": {"linear": 1.98, "between strains of ±0.5%": 1.98}}}}, "changes": {"from": "ZnO, stress-free", "the wurtzite phase's static permittivity along c": {"r²SCAN+rVV10": -2.31, "r²SCAN": -2.42, "PBEsol": -3.09, "LDA": -2.69, "HSE06": -1.9, "methods_agree_on_the_sign": "yes"}, "the wurtzite phase's e33, in C/m²": {"r²SCAN+rVV10": 0.41, "r²SCAN": 0.4, "PBEsol": 0.45, "LDA": 0.47, "HSE06": 0.44, "methods_agree_on_the_sign": "yes"}, "the wurtzite phase's d33 with its plane clamped, in pm/V": {"r²SCAN+rVV10": 5.41, "r²SCAN": 4.84, "PBEsol": 5.86, "LDA": 6.13, "HSE06": 4.58, "methods_agree_on_the_sign": "yes"}, "the wurtzite phase's thickness coupling kt², in %": {"r²SCAN+rVV10": 15.1, "r²SCAN": 13.7, "PBEsol": 15.4, "LDA": 16.6, "HSE06": 12.9, "methods_agree_on_the_sign": "yes"}, "the wurtzite phase's C33, in GPa": {"r²SCAN+rVV10": -69, "r²SCAN": -63, "PBEsol": -71, "LDA": -85, "HSE06": -57, "methods_agree_on_the_sign": "yes"}}, "r²SCAN+rVV10_structure_of_the_wurtzite_phase": {"cell_A": [[9.789, 0.0, 0.0], [0.0, 11.304, 0.0], [0.0, 0.0, 10.165]], "fractional_positions": {"Mg": "0.9994 0.9994 0.0001; 0.9993 0.1673 0.2500; 0.1670 0.4168 0.2474; 0.0009 0.0005 0.5003; 0.0003 0.1678 0.7500; 0.9995 0.5019 0.9991; 0.1658 0.7492 0.0003; 0.1660 0.9163 0.2507; 0.9990 0.4974 0.4995; 0.1672 0.7503 0.4998; 0.0003 0.6658 0.7480; 0.1663 0.9166 0.7505; 0.3326 0.9998 0.0009; 0.5000 0.2502 0.9991; 0.3337 0.1672 0.2495; 0.5000 0.4151 0.2501; 0.3333 0.0007 0.5009; 0.3331 0.1668 0.7492; 0.5022 0.4174 0.7502; 0.3346 0.5001 0.0002; 0.4986 0.7498 0.0001; 0.3340 0.6654 0.2513; 0.5008 0.9164 0.2502; 0.3326 0.4982 0.5008; 0.5019 0.7494 0.5009; 0.3325 0.6660 0.7504; 0.4992 0.9171 0.7506; 0.6677 0.9983 0.9982; 0.8333 0.2503 0.9997; 0.6666 0.1660 0.2481; 0.8335 0.4168 0.2483; 0.8318 0.2508 0.5007; 0.8358 0.7506 0.9975; 0.6679 0.6680 0.2480; 0.6691 0.5001 0.4982; 0.8337 0.9179 0.7475", "Zn": "0.1665 0.2489 0.0004; 0.1658 0.2517 0.4989; 0.1675 0.4157 0.7518; 0.9999 0.6671 0.2518; 0.5005 0.2503 0.5012; 0.6642 0.0009 0.5010; 0.6667 0.1674 0.7521; 0.8325 0.4178 0.7520; 0.6656 0.5001 0.0021; 0.8330 0.9169 0.2510; 0.8313 0.7489 0.5005; 0.6664 0.6665 0.7519", "O": "0.0006 0.0007 0.1949; 0.1664 0.2496 0.1961; 0.9980 0.1667 0.4447; 0.1664 0.4179 0.4416; 0.0007 0.0011 0.6946; 0.1668 0.2497 0.6947; 0.9988 0.1661 0.9442; 0.1666 0.4174 0.9479; 0.0000 0.5001 0.1936; 0.1680 0.7498 0.1954; 0.0003 0.6655 0.4482; 0.1670 0.9169 0.4451; 0.0005 0.4992 0.6940; 0.1668 0.7501 0.6945; 0.0008 0.6667 0.9417; 0.1663 0.9161 0.9456; 0.3333 0.9999 0.1958; 0.5000 0.2495 0.1929; 0.3334 0.1667 0.4445; 0.5007 0.4175 0.4451; 0.3328 0.0001 0.6952; 0.4998 0.2508 0.6973; 0.3341 0.1660 0.9438; 0.4998 0.4164 0.9441; 0.3344 0.4995 0.1947; 0.4997 0.7499 0.1949; 0.3341 0.6658 0.4463; 0.4985 0.9159 0.4450; 0.3348 0.4996 0.6953; 0.4990 0.7503 0.6955; 0.3327 0.6663 0.9449; 0.4993 0.9164 0.9451; 0.6662 0.9995 0.1925; 0.8332 0.2501 0.1941; 0.6668 0.1669 0.4424; 0.8335 0.4158 0.4423; 0.6658 0.0002 0.6970; 0.8335 0.2505 0.6950; 0.6669 0.1662 0.9482; 0.8334 0.4170 0.9474; 0.6661 0.5002 0.1982; 0.8343 0.7505 0.1919; 0.6662 0.6662 0.4419; 0.8332 0.9172 0.4475; 0.6670 0.5007 0.6922; 0.8335 0.7503 0.6968; 0.6668 0.6676 0.9481; 0.8341 0.9166 0.9416"}}, "run_times": ["one phase's search with PET-MAD, and its r²SCAN+rVV10 relaxations in our DFT code (96 atoms): 110 s on 4 vCPUs (AMD EPYC).", "one phase's search with PET-MAD, and its r²SCAN+rVV10 relaxations in our DFT code (96 atoms): 143 s on 8 vCPUs (AMD EPYC).", "r²SCAN+rVV10 relaxations and responses to fields and strains, for 1 phase, in our DFT code (96 atoms): 3,047 s on 8 vCPUs (AMD EPYC).", "the phases relaxed again in r²SCAN, in our DFT code, with steps from PET-MAD (96 atoms): 41 s on 4 vCPUs (AMD EPYC).", "r²SCAN relaxations and responses to fields and strains, for 1 phase, in our DFT code (96 atoms): 67 s on one H100.", "the phases relaxed again in PBEsol, in our DFT code, with steps from PET-MAD (96 atoms): 36 s on 4 vCPUs (AMD EPYC).", "PBEsol relaxations and responses to fields and strains, for 1 phase, in our DFT code (96 atoms): 62 s on one H200.", "the phases relaxed again in LDA, in our DFT code, with steps from PET-MAD (96 atoms): 44 s on 4 vCPUs (AMD EPYC).", "LDA relaxations and responses to fields and strains, for 1 phase, in our DFT code (96 atoms): 47 s on one H200.", "HSE06 relaxations and responses to fields and strains, for 1 phase, in our DFT code (96 atoms): 196 s on one H100."]}